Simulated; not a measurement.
{"formula": "GeI2", "space_group": "P-3m1", "property": "relaxed structure and ground state", "method": {"name": "BLYP", "program": "dft", "in_general": "The crystal is relaxed with density functional theory in a plane-wave PAW code, using BLYP, a GGA functional, with spin. DFT starts from a learned potential's guess (PET-MAD or PET-OMat) where that lies near the starting structure, and from the starting structure too where the guess goes far. A few collinear magnetic orders are tried wherever a moment survives, and the relaxation keeps the starting symmetry unless such an order lowers it. All this is at 0 K, for perfectly ordered crystals, without zero-point energy, spin–orbit coupling, a Hubbard U or long-range dispersion forces.", "caveats": ["Spin–orbit coupling, which is left out, may narrow this gap. In our tests on 207 iodides, pooled over methods from PBE and r²SCAN to hybrids and G₀W₀, it took 0.2 eV off the gap in the median, and up to 0.5."]}, "caution": "Some of these results are doubtful; see the notes after them.", "values": {"volume_Å3_per_atom": 73.09, "density_g_per_cm3": 2.47, "formation_energy_eV_per_atom": -0.362, "band_gap_eV": 2.13, "least_direct_gap_eV": 2.54, "magnetic_order": "none"}, "structure": {"cell": {"a": 4.455, "c": 12.757}, "sites": [["Ge", "1a", 0, 0, 0], ["I", "2d", "1/3", "2/3", 0.1381]], "relaxed_in": "BLYP", "starting_structure": "a calculated one from the Materials Cloud three-dimensional crystals database, as copied in the data set Massive Atomic Diversity", "before_relaxation": {"space_group": "P-3m1", "cell": {"a": 4.191, "c": 6.873}, "sites": [["Ge", "1a", 0, 0, 0], ["I", "2d", "1/3", "2/3", 0.252]]}}, "notes_on_the_results": {"notes": ["Relaxed GeI₂: space group P-3m1, 3 atoms in the primitive cell, 73.09 Å³ per atom, 2.47 g/cm³", "Neighbours: Ge has 6 I at 3.12 Å [GeI₆ octahedron]. I has 3 Ge at 3.12 Å.", "The strongest bonds, judged by their lengths, form layers.", "DFT ends in this structure from a learned potential's guess, which lay near the starting structure.", "Formation energy: −0.362 eV per atom, from Ge (space group Fd-3m) and solid I₂ (space group Cmce).", "Magnetism: no moments survive from a start with parallel spins.", "Band gap (BLYP): 2.13 eV, indirect, from a point near k = (0.11, 0.11, 0.44) to A. The least direct gap is 2.54 eV, at a point near k = (0.08, 0, 0.45). Spin–orbit coupling, which is left out, may narrow this gap. In our tests on 207 iodides, pooled over methods from PBE and r²SCAN to hybrids and G₀W₀, it took 0.2 eV off the gap in the median, and up to 0.5. Here k is in the reciprocal axes of the conventional cell."], "on_the_method": {"caveats": ["Its layers, chains or molecules are all but unbound in this functional, so its volume probably depends on where the relaxation stopped."]}}, "run_times": {"this_calculation": ["BLYP single point (3 atoms, 108 k-points, spin-polarised): 4 s on 4 vCPUs (AMD EPYC).", "BLYP relaxation, 3 runs (3 atoms): from 8 s (225 k-points, 6 steps) to 23 s (108 k-points, 31 steps) on 4 vCPUs (AMD EPYC), summing to 43 s.", "BLYP single point with band energies, 6 runs (3 atoms, 50 k-points, cell with vacuum): from 3 s (bands at 11 k-points) to 5 s (bands at 52 k-points) on 4 vCPUs (AMD EPYC), summing to 21 s.", "Together these used 4.5 vCPU-minutes."]}}